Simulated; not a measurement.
{"formula": "ZrNiIrSn", "space_group": "F-43m", "property": "Bader charges", "method": {"name": "r²SCAN, with Bader's analysis of the density", "program": "our DFT code", "known_error": "In our tests on over 100 crystals, our DFT code's and VASP's mean charges of an element differed by 0.01 e in the median, and by about 0.3 e at most, in perchlorates, where our DFT code's match a calculation with all the electrons."}, "notes": ["A Bader charge is not an oxidation state: in a salt it's usually smaller, and in an alloy it also counts how the atoms share the space.", "Our own script averages the atoms' charges, and gives any maximum of the density on a bond between two like atoms of a non-metal or metalloid to those atoms.", "Electrons between the atoms, as in an electride, count as an atom's unless the density has a maximum there.", "The values leave out spin–orbit coupling."], "structure": {"cell": {"a": 6.422}, "sites": [["Zr", "4a", 0, 0, 0], ["Ni", "4c", 0.25, 0.25, 0.25], ["Ir", "4d", 0.75, 0.75, 0.75], ["Sn", "4b", 0.5, 0.5, 0.5]], "relaxed_in": "r²SCAN", "starting_structure": "a calculated one from the Alexandria database"}, "values": {"mean_charges_e": {"Zr": 1.67, "Ni": -0.37, "Ir": -1.64, "Sn": 0.35}, "mean_basin_volumes_Å3": {"Zr": 12.8, "Ni": 13.9, "Ir": 22.2, "Sn": 17.4}}, "ground_state": {"method": "r²SCAN", "program": "our DFT code", "energy_above_hull_meV_per_atom": 135, "magnetic_order": "none"}, "run_times": {"this_property": ["Our DFT code, r²SCAN single point with Bader charges (4 atoms, 15×15×15 k-mesh): 34 s on 4 vCPUs (Intel Xeon)."]}}